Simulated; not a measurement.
{"material": "PbHf₀.₇₅Ti₀.₂₅O₃/LaSc₀.₇₅Y₀.₂₅O₃ on PbHf₀.₇₅Ti₀.₂₅O₃(001)", "family": "junctions of perovskite oxides", "design": {"substrate": "PbHf0.75Ti0.25O3", "face": "001", "first": "PbHf0.75Ti0.25O3", "second": "LaSc0.75Y0.25O3"}, "junction": "PbHf₀.₇₅Ti₀.₂₅O₃/LaSc₀.₇₅Y₀.₂₅O₃ on PbHf₀.₇₅Ti₀.₂₅O₃(001)", "structure": "perovskite", "substrate": "PbHf₀.₇₅Ti₀.₂₅O₃", "face": "(001)", "method": {"program": "dft", "version": "0.2.0 for most permittivities and relaxations of superlattices", "settings": "PAW at 520 eV. Each layer is relaxed in r²SCAN as a strained bulk crystal. Its band edges are those of a dielectric-dependent hybrid, which is PBE0 with its share of exact exchange set once to the inverse of the layer's electronic permittivity in r²SCAN. r²SCAN adds the shifts from a finer k-mesh and from spin–orbit coupling. The potentials at the atoms of an r²SCAN superlattice line up the two layers, whose middles are held while the interfaces relax, and the barriers are the mean of its two interfaces'."}, "check_against_measurements": {"summary": "The barrier for holes was compared with five measured junctions (Schafranek et al., 2011; Treske et al., 2015; Baniecki et al., 2017; Kim et al., 2019; Hoffmann et al., 2026), which are too few for a verdict. Two of the five are photoemission values that their authors think 0.3 and 0.4 eV too small, and two more junctions were left out since laboratories disagree. Its mean error was 0.58 eV in a value, more than the measured values' mean size of 0.34 eV, and 0.43 eV in a change between two junctions, which beats predicting no change (0.73 eV) only through one of the five. Two barriers calculated as 1.1 eV were measured as 0.16 and 0.30 eV, and one calculated as −0.54 eV as 0.15 eV. HSE06, which hadn't been chosen beforehand, did better on the same five, with 0.37 eV in a value and 0.16 eV in a change. The barrier for electrons did worse than predicting no change, with a mean error of 1.2 eV on six junctions, whose values were derived from valence offsets and gaps, or from tunnelling fits that their authors call underestimates (Kim et al., 2017 and 2019; Cho et al., 2021). Alloys and the gaps are unchecked.", "properties": {"barrier for holes": {"bar": "missed, with too few cases, an error in a change of 0.43 eV, against a bar of 0.35 and 0.73 for predicting no change, and an error in a value of 0.58 eV, against a bar of 0.17", "least_change_taken_as_resolved": "0.75 eV"}}, "failed": {"barrier for electrons": "an error in a change of 0.83 eV, against a bar of 0.13 and 0.27 for predicting no change"}}, "warnings": "An alloy is one small ordered cell, the interfaces are undoped, and the atoms don't vibrate. Whether a layer could be grown, or would relax its strain, separate or take another structure, is untested. Each bulk layer keeps a centre of inversion, so a ferroelectric is calculated unpolarised. The superlattice's free planes can polarise. In five junctions with a titanate, barring their moves in the plane changed the r²SCAN line-up by up to 0.05 eV. Relaxed in the DFT code's r²SCAN, eleven alloys' lattice constants lay from 0.1% below to 0.8% above the interpolated ones, so an alloy's strains can be out by that much. Two B cations in equal amounts are in rock-salt order, whose gap may be far from a random alloy's. The layers share an AO plane at one interface and a BO₂ plane at the other, and the barriers are the mean of the two. Those planes leave no charge even where the cations' valences differ, so any electron gas is left out.", "definitions": "The barrier for electrons is the second layer's conduction edge less the first's, and that for holes is the first's valence edge less the second's. Of the four methods, the last is the result, and the only one that the check against measurements speaks of. The substrate only sets the lattice in the plane. Strain is positive under tension, against a lattice that in an alloy is interpolated linearly between calculated ones.", "barriers_from_the_first_layer_into_the_second_eV": {"r²SCAN": {"electrons": 1.702, "holes": 0.301}, "HSE06": {"electrons": 1.889, "holes": 0.582}, "dielectric-dependent hybrid": {"electrons": 2.072, "holes": 0.821}, "that hybrid with spin–orbit coupling": {"electrons": 2.12, "holes": 0.806}}, "calculated_alignment": "straddling (type I)", "layers": [{"material": "PbHf₀.₇₅Ti₀.₂₅O₃", "is_an_ordered_model_of_an_alloy": true, "strains_along_the_cell_vectors_in_the_plane_percent": [0.0, 0.0], "principal_strains_in_the_plane_percent": [0.0, 0.0], "strain_along_the_growth_percent": 0.2, "mean_bonds_A": {"Hf–O": 2.084, "Ti–O": 1.991}, "mean_B_O_B_angles_degrees": {"in the plane": 162.1, "across the plane": 163.5}, "electronic_permittivity_r2scan": 6.19, "share_of_exact_exchange": 0.162, "orbitals_of_the_edges_r2scan": {"valence": {"O 2p": 0.764, "Pb 6s": 0.23}, "conduction": {"O 2p": 0.017, "Hf 5d": 0.179, "Ti 3d": 0.775, "Pb 6p": 0.026}}, "gap_eV": {"r²SCAN": 2.512, "HSE06": 3.388, "dielectric-dependent hybrid": 3.406, "that hybrid with spin–orbit coupling": 3.374}, "structure_before_relaxing_A": {"symbols": ["O", "O", "O", "O", "O", "O", "O", "O", "O", "O", "O", "O", "Hf", "Hf", "Hf", "Ti", "Pb", "Pb", "Pb", "Pb"], "cell": [[5.751, 0.0, 0.0], [0.0, 5.751, 0.0], [0.0, 0.0, 8.134]], "positions": [[1.293975, 1.581525, -0.203329], [4.169475, 1.293975, 0.203329], [1.581525, 4.457025, -0.203329], [4.457025, 4.169475, 0.203329], [0.28758, 0.0, 2.0335], [2.58792, 2.8755, 2.0335], [1.293975, 1.581525, 4.270329], [4.169475, 1.293975, 3.863671], [1.581525, 4.457025, 4.270329], [4.457025, 4.169475, 3.863671], [-0.28758, 0.0, 6.1005], [3.16308, 2.8755, 6.1005], [0.0, 0.0, 0.0], [2.8755, 2.8755, 0.0], [0.0, 0.0, 4.067], [2.8755, 2.8755, 4.067], [2.8755, 0.0, 2.0335], [0.0, 2.8755, 2.0335], [2.8755, 0.0, 6.1005], [0.0, 2.8755, 6.1005]]}, "structure_after_relaxing_A": {"symbols": ["O", "O", "O", "O", "O", "O", "O", "O", "O", "O", "O", "O", "Hf", "Hf", "Hf", "Ti", "Pb", "Pb", "Pb", "Pb"], "cell": [[5.751, 0.0, 0.0], [0.0, 5.751, 0.0], [0.005349, -0.024129, 8.150595]], "positions": [[1.17837, 1.680431, 7.941182], [4.048, 1.175828, 0.211026], [1.708349, 4.551044, 7.939569], [4.577979, 4.046441, 0.209413], [0.310258, 0.006513, 2.04243], [2.594475, 2.88615, 2.098539], [1.452171, 1.491765, 4.281784], [4.247033, 1.437915, 3.866961], [1.509316, 4.288956, 4.283634], [4.304178, 4.235107, 3.868811], [5.44609, -0.030642, 6.108165], [3.161873, 2.840721, 6.052056], [-0.0, 0.0, 0.0], [2.8755, 2.8755, -0.0], [0.002674, -0.012064, 4.075297], [2.878174, 2.863436, 4.075297], [2.877705, -0.03019, 2.097233], [-0.00402, 2.852731, 2.098021], [2.878644, 0.006061, 6.053362], [0.009369, 2.874141, 6.052574]]}}, {"material": "LaSc₀.₇₅Y₀.₂₅O₃", "is_an_ordered_model_of_an_alloy": true, "strains_along_the_cell_vectors_in_the_plane_percent": [-0.84, -0.84], "principal_strains_in_the_plane_percent": [-0.84, -0.84], "strain_along_the_growth_percent": 0.95, "mean_bonds_A": {"Sc–O": 2.112, "Y–O": 2.219}, "mean_B_O_B_angles_degrees": {"in the plane": 146.3, "across the plane": 145.6}, "electronic_permittivity_r2scan": 4.54, "share_of_exact_exchange": 0.22, "orbitals_of_the_edges_r2scan": {"valence": {"O 2p": 0.959, "La 5p": 0.009, "La 5d": 0.018, "La 4f": 0.006}, "conduction": {"O 2p": 0.022, "Sc 3d": 0.557, "Y 4d": 0.062, "La 5d": 0.096, "La 4f": 0.262}}, "gap_eV": {"r²SCAN": 4.516, "HSE06": 5.86, "dielectric-dependent hybrid": 6.3, "that hybrid with spin–orbit coupling": 6.301}, "structure_before_relaxing_A": {"symbols": ["O", "O", "O", "O", "O", "O", "O", "O", "O", "O", "O", "O", "Sc", "Sc", "Sc", "Y", "La", "La", "La", "La"], "cell": [[5.751, 0.0, 0.0], [0.0, 5.751, 0.0], [0.0, 0.0, 8.243859]], "positions": [[1.293975, 1.581525, -0.206107], [4.169475, 1.293975, 0.206107], [1.581525, 4.457025, -0.206107], [4.457025, 4.169475, 0.206107], [0.287535, 0.0, 2.060965], [2.587965, 2.8755, 2.060965], [1.293975, 1.581525, 4.328037], [4.169475, 1.293975, 3.915822], [1.581525, 4.457025, 4.328037], [4.457025, 4.169475, 3.915822], [-0.287535, 0.0, 6.182894], [3.163035, 2.8755, 6.182894], [0.0, 0.0, 0.0], [2.8755, 2.8755, 0.0], [0.0, 0.0, 4.121929], [2.8755, 2.8755, 4.121929], [2.8755, 0.0, 2.060965], [0.0, 2.8755, 2.060965], [2.8755, 0.0, 6.182894], [0.0, 2.8755, 6.182894]]}, "structure_after_relaxing_A": {"symbols": ["O", "O", "O", "O", "O", "O", "O", "O", "O", "O", "O", "O", "Sc", "Sc", "Sc", "Y", "La", "La", "La", "La"], "cell": [[5.751, 0.0, 0.0], [0.0, 5.751, 0.0], [-0.040604, -0.021893, 8.279514]], "positions": [[1.158772, 1.658301, 7.842212], [4.074072, 1.186985, 0.445055], [1.636325, 4.542122, 7.834459], [4.551625, 4.070807, 0.437302], [0.595742, 0.196367, 2.054891], [2.260002, 3.078176, 1.991755], [1.047178, 1.699546, 4.638575], [4.047081, 1.07972, 3.61819], [1.663315, 4.649387, 4.661324], [4.663218, 4.029561, 3.64094], [5.114655, -0.21826, 6.224623], [3.450394, 2.650931, 6.287759], [-0.0, 0.0, -0.0], [2.8755, 2.8755, -0.0], [-0.020302, -0.010946, 4.139757], [2.855198, 2.864554, 4.139757], [2.939204, -0.234673, 2.006663], [-0.072269, 2.618563, 2.023684], [2.771192, 0.21278, 6.272851], [0.031665, 3.110545, 6.25583]]}}], "superlattice": {"thicknesses_A": {"LaSc₀.₇₅Y₀.₂₅O₃": 22.8, "PbHf₀.₇₅Ti₀.₂₅O₃": 26.5}, "atoms_held": [1, 3, 6, 8, 11, 14, 17, 20, 23, 26, 29, 31, 34, 36, 39, 42, 45, 48, 51, 53, 56, 59, 63, 66, 70, 73, 76, 79, 82, 85, 89, 92, 95, 98, 102, 105, 108, 111, 115, 118], "structure_before_relaxing_A": {"symbols": ["O", "O", "O", "O", "O", "O", "O", "O", "O", "O", "O", "O", "O", "O", "O", "O", "O", "O", "O", "O", "O", "O", "O", "O", "O", "O", "O", "O", "O", "O", "O", "O", "O", "Sc", "Sc", "Sc", "Sc", "Sc", "Sc", "Sc", "Sc", "Y", "Y", "Y", "La", "La", "La", "La", "La", "La", "La", "La", "La", "La", "La", "O", "O", "O", "O", "O", "O", "O", "O", "O", "O", "O", "O", "O", "O", "O", "O", "O", "O", "O", "O", "O", "O", "O", "O", "O", "O", "O", "O", "O", "O", "O", "O", "O", "O", "O", "O", "O", "O", "O", "Hf", "Hf", "Hf", "Hf", "Hf", "Hf", "Hf", "Hf", "Hf", "Hf", "Ti", "Ti", "Ti", "Pb", "Pb", "Pb", "Pb", "Pb", "Pb", "Pb", "Pb", "Pb", "Pb", "Pb", "Pb", "Pb"], "cell": [[5.751, 0.0, 0.0], [0.0, 5.751, 0.0], [-0.094277, -0.138625, 49.258097]], "positions": [[1.105099, 1.541569, 48.820795], [1.158772, 1.658301, 7.842212], [1.118168, 1.636408, 16.121726], [4.033468, 1.165092, 8.724569], [3.992864, 1.143199, 17.004083], [1.582652, 4.42539, 48.813042], [1.636325, 4.542122, 7.834459], [1.595721, 4.520229, 16.113973], [4.511021, 4.048914, 8.716816], [4.470417, 4.027021, 16.99633], [0.595742, 0.196367, 2.054891], [0.555138, 0.174474, 10.334405], [0.514534, 0.152581, 18.613919], [2.260002, 3.078176, 1.991755], [2.219398, 3.056283, 10.271269], [2.178794, 3.03439, 18.550783], [1.047178, 1.699546, 4.638575], [1.006574, 1.677653, 12.918089], [0.96597, 1.65576, 21.197603], [4.047081, 1.07972, 3.61819], [4.006477, 1.057827, 11.897704], [3.965873, 1.035934, 20.177218], [1.663315, 4.649387, 4.661324], [1.622711, 4.627494, 12.940838], [1.582107, 4.605601, 21.220352], [4.663218, 4.029561, 3.64094], [4.622614, 4.007668, 11.920454], [4.58201, 3.985775, 20.199968], [5.114655, 5.53274, 6.224623], [5.074051, 5.510847, 14.504137], [3.450394, 2.650931, 6.287759], [3.40979, 2.629038, 14.567273], [3.369186, 2.607145, 22.846787], [-0.0, -0.0, -0.0], [5.710396, -0.021893, 8.279514], [5.669792, -0.043786, 16.559028], [2.834896, 2.853607, 8.279514], [2.794292, 2.831714, 16.559028], [5.730698, -0.010946, 4.139757], [5.690094, -0.032839, 12.419271], [5.64949, -0.054732, 20.698785], [2.855198, 2.864554, 4.139757], [2.814594, 2.842661, 12.419271], [2.77399, 2.820768, 20.698785], [2.939204, 5.516327, 2.006663], [2.8986, 5.494434, 10.286177], [2.857996, 5.472541, 18.565691], [5.678731, 2.618563, 2.023684], [5.638127, 2.59667, 10.303198], [5.597523, 2.574777, 18.582712], [2.771192, 0.21278, 6.272851], [2.730588, 0.190887, 14.552365], [0.031665, 3.110545, 6.25583], [-0.008939, 3.088652, 14.535344], [5.701457, 3.066759, 22.814858], [1.062697, 1.638322, 24.596899], [1.068046, 1.614193, 32.747494], [1.073395, 1.590064, 40.898089], [3.937676, 1.10959, 25.017338], [3.943025, 1.085461, 33.167933], [3.948374, 1.061332, 41.318528], [4.048, 1.175828, 0.211026], [1.592676, 4.508935, 24.595286], [1.598025, 4.484806, 32.745881], [1.603374, 4.460677, 40.896476], [4.467655, 3.980203, 25.015725], [4.473004, 3.956074, 33.16632], [4.478353, 3.931945, 41.316915], [4.577979, 4.046441, 0.209413], [0.199934, -0.059725, 26.848742], [0.205283, -0.083854, 34.999337], [0.210632, -0.107983, 43.149932], [2.484151, 2.819912, 26.904851], [2.4895, 2.795783, 35.055446], [2.494849, 2.771654, 43.206041], [1.341847, 1.425527, 29.088096], [1.347196, 1.401398, 37.238691], [1.352545, 1.377269, 45.389286], [4.136709, 1.371677, 28.673273], [4.142058, 1.347548, 36.823868], [4.147407, 1.323419, 44.974463], [1.398992, 4.222718, 29.089946], [1.404341, 4.198589, 37.240541], [1.40969, 4.17446, 45.391136], [4.193854, 4.168869, 28.675123], [4.199203, 4.14474, 36.825718], [4.204552, 4.120611, 44.976313], [5.330417, 5.678249, 22.763882], [5.335766, 5.65412, 30.914477], [5.341115, 5.629991, 39.065072], [5.346464, 5.605862, 47.215667], [3.051549, 2.774483, 30.858368], [3.056898, 2.750354, 39.008963], [3.062247, 2.726225, 47.159558], [5.640676, -0.066238, 24.806312], [5.646025, -0.090367, 32.956907], [5.651374, -0.114496, 41.107502], [2.765176, 2.809262, 24.806312], [2.770525, 2.785133, 32.956907], [2.775874, 2.761004, 41.107502], [2.8755, 2.8755, 0.0], [5.64335, -0.078302, 28.881609], [5.648699, -0.102431, 37.032204], [5.654048, -0.12656, 45.182799], [2.76785, 2.797198, 28.881609], [2.773199, 2.773069, 37.032204], [2.778548, 2.74894, 45.182799], [2.767381, 5.654572, 26.903545], [2.77273, 5.630443, 35.05414], [2.778079, 5.606314, 43.204735], [5.636656, 2.786493, 26.904333], [5.642005, 2.762364, 35.054928], [5.647354, 2.738235, 43.205523], [2.762971, -0.036048, 22.709079], [2.76832, -0.060177, 30.859674], [2.773669, -0.084306, 39.010269], [2.779018, -0.108435, 47.160864], [5.650045, 2.807903, 30.858886], [5.655394, 2.783774, 39.009481], [-0.090257, 2.759645, 47.160076]]}, "structure_after_relaxing_A": {"symbols": ["O", "O", "O", "O", "O", "O", "O", "O", "O", "O", "O", "O", "O", "O", "O", "O", "O", "O", "O", "O", "O", "O", "O", "O", "O", "O", "O", "O", "O", "O", "O", "O", "O", "Sc", "Sc", "Sc", "Sc", "Sc", "Sc", "Sc", "Sc", "Y", "Y", "Y", "La", "La", "La", "La", "La", "La", "La", "La", "La", "La", "La", "O", "O", "O", "O", "O", "O", "O", "O", "O", "O", "O", "O", "O", "O", "O", "O", "O", "O", "O", "O", "O", "O", "O", "O", "O", "O", "O", "O", "O", "O", "O", "O", "O", "O", "O", "O", "O", "O", "O", "Hf", "Hf", "Hf", "Hf", "Hf", "Hf", "Hf", "Hf", "Hf", "Hf", "Ti", "Ti", "Ti", "Pb", "Pb", "Pb", "Pb", "Pb", "Pb", "Pb", "Pb", "Pb", "Pb", "Pb", "Pb", "Pb"], "cell": [[5.751, 0.0, 0.0], [0.0, 5.751, 0.0], [-0.094277, -0.138625, 49.258097]], "positions": [[1.060559, 1.619292, 49.083602], [1.158772, 1.658301, 7.842212], [1.112689, 1.629638, 16.111793], [4.033468, 1.165092, 8.724569], [3.981548, 1.1245, 16.979183], [1.663797, 4.491612, 49.060375], [1.636325, 4.542122, 7.834459], [1.594107, 4.512016, 16.110618], [4.511021, 4.048914, 8.716816], [4.463493, 4.017314, 16.990288], [0.565883, 0.181724, 2.091862], [0.555138, 0.174474, 10.334405], [0.500743, 0.125741, 18.583483], [2.318406, 3.051247, 1.993422], [2.219398, 3.056283, 10.271269], [2.188077, 3.007915, 18.540377], [1.043582, 1.715591, 4.628515], [1.006574, 1.677653, 12.918089], [0.815659, 1.761505, 21.019489], [4.047421, 1.088356, 3.634906], [4.006477, 1.057827, 11.897704], [3.966348, 1.026792, 20.091519], [1.675366, 4.663193, 4.651488], [1.622711, 4.627494, 12.940838], [1.550606, 4.565301, 21.077501], [4.668749, 4.031188, 3.666659], [4.622614, 4.007668, 11.920454], [4.545513, 3.97956, 20.244108], [5.117466, 5.535983, 6.232016], [5.074051, 5.510847, 14.504137], [3.4528, 2.651313, 6.294293], [3.40979, 2.629038, 14.567273], [3.300834, 2.952862, 22.861278], [0.03372, -0.042911, 0.030063], [5.710396, -0.021893, 8.279514], [5.659157, -0.047506, 16.544617], [2.834896, 2.853607, 8.279514], [2.793518, 2.812675, 16.551094], [5.72403, -0.007319, 4.152789], [5.690094, -0.032839, 12.419271], [5.646218, -0.048091, 20.621037], [2.866603, 2.872788, 4.158821], [2.814594, 2.842661, 12.419271], [2.755619, 2.732292, 20.681924], [2.921038, 5.536216, 2.016037], [2.8986, 5.494434, 10.286177], [2.840043, 5.425461, 18.535198], [5.691239, 2.615659, 2.044486], [5.638127, 2.59667, 10.303198], [5.594029, 2.571734, 18.586832], [2.773895, 0.214388, 6.278346], [2.730588, 0.190887, 14.552365], [0.033159, 3.112369, 6.259452], [-0.008939, 3.088652, 14.535344], [5.684743, 3.085412, 22.692717], [1.088646, 1.672156, 24.453038], [1.068046, 1.614193, 32.747494], [1.050643, 1.612065, 40.90382], [4.060244, 1.293369, 25.152662], [3.943025, 1.085461, 33.167933], [3.948213, 1.075133, 41.275888], [4.1133, 1.288961, 0.469243], [1.459602, 4.441333, 24.473955], [1.598025, 4.484806, 32.745881], [1.596067, 4.470024, 40.916551], [4.359934, 4.150575, 25.163254], [4.473004, 3.956074, 33.16632], [4.446535, 3.958051, 41.310163], [4.486654, 4.125834, 0.462303], [0.277805, 0.032662, 26.843406], [0.205283, -0.083854, 34.999337], [0.178514, 0.039217, 43.15869], [2.472308, 2.951309, 26.940421], [2.4895, 2.795783, 35.055446], [2.481803, 2.859251, 43.193923], [1.356694, 1.506979, 29.098745], [1.347196, 1.401398, 37.238691], [1.294287, 1.481537, 45.352026], [4.177001, 1.465722, 28.673527], [4.142058, 1.347548, 36.823868], [4.130653, 1.381963, 44.983414], [1.45206, 4.324156, 29.091174], [1.404341, 4.198589, 37.240541], [1.426984, 4.27736, 45.343459], [4.221285, 4.250239, 28.650116], [4.199203, 4.14474, 36.825718], [4.159537, 4.176609, 44.989299], [5.217709, 5.536597, 22.772732], [5.391274, 5.773806, 30.904654], [5.341115, 5.629991, 39.065072], [5.392347, 5.818013, 47.220298], [3.057907, 2.921154, 30.86056], [3.056898, 2.750354, 39.008963], [3.003107, 2.859978, 47.149694], [5.617727, 0.019819, 24.792982], [5.646025, -0.090367, 32.956907], [5.631945, -0.1299, 41.1113], [2.763312, 2.826243, 24.848048], [2.770525, 2.785133, 32.956907], [2.785479, 2.736148, 41.089192], [2.858211, 2.847488, -0.038294], [5.663057, -0.081671, 28.862142], [5.648699, -0.102431, 37.032204], [5.614428, -0.199786, 45.205514], [2.74332, 2.745691, 28.88074], [2.773199, 2.773069, 37.032204], [2.797341, 2.661136, 45.158921], [2.790193, 5.492415, 26.950096], [2.77273, 5.630443, 35.05414], [2.731368, 5.388838, 43.193855], [5.528378, 2.773707, 26.906573], [5.642005, 2.762364, 35.054928], [5.717388, 2.569111, 43.187603], [2.715384, -0.094165, 22.708902], [2.763663, -0.260778, 30.855412], [2.773669, -0.084306, 39.010269], [2.719151, -0.380116, 47.118113], [5.632051, 2.697184, 30.875719], [5.655394, 2.783774, 39.009481], [-0.034364, 2.492942, 47.164227]]}}, "run_times": ["r²SCAN relaxation of a strained layer in the DFT code, 4 runs (20 atoms): 48 to 111 s each on 16 vCPUs (AMD EPYC, Intel Xeon).", "r²SCAN bands and permittivity of a strained layer in the DFT code, 2 runs (20 atoms): 89 to 233 s each on 16 vCPUs (AMD EPYC).", "r²SCAN, HSE06, dielectric-dependent hybrid and spin–orbit levels of a strained layer in the DFT code, 2 runs (20 atoms): 235 to 295 s each on 16 vCPUs (AMD EPYC, Intel Xeon).", "r²SCAN relaxation of the superlattice (120 atoms): 767 s on 16 vCPUs (AMD EPYC)."]}